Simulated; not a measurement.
{"formula": "Co2Rh5Ir2", "space_group": "C2/m", "property": "plasma frequency and Fermi velocity", "method": {"name": "r²SCAN", "program": "The DFT code and BoltzTraP2 26.3.1", "known_error": "In our tests on 28 metals, its plasma frequencies missed the measured ones by 13% in the median and were mostly too high, most of all in the magnets Fe and FeSn, at 1.7 and 2.6 times the measured."}, "notes": ["BoltzTraP2 interpolated the bands from 14054 irreducible k-points. The sums over the Fermi surface are at 300 K, without spin–orbit coupling. The plasma frequency is Drude's, unscreened. All electrons are taken to have one mean free path λ, which isn't calculated. Correlations that make electrons heavier are left out.", "These are the figures of the magnetic order that is given, and can change much with that order.", "The remaining notes are on the crystal's structure and ground state.", "r²SCAN puts the magnetic metals Cr, Fe and Co too low in energy beside many of their compounds, so one that has been made can seem unstable, most of all where that element is among its competing phases.", "r²SCAN can give a metal moments that are too large, or that the real one lacks, and can choose the wrong order."], "structure": {"cell": {"a": 11.286, "b": 3.765, "c": 5.947, "beta": 108.52}, "sites": [["Co", "4i", 0.4496, 0, 0.6641], ["Rh", "2a", 0, 0, 0], ["Rh", "4i", 0.2234, 0, 0.3325], ["Rh", "4i", 0.3366, 0, 0.0006], ["Ir", "4i", 0.1092, 0, 0.6601]], "relaxed_in": "r²SCAN", "starting_structure": "a calculated one from the Alexandria database"}, "values": {"plasma_frequency_eV": 3.05, "rms_fermi_velocity_1e5_m_per_s": 2.1, "resistivity_times_mean_free_path_1e-16_ohm_m2": 12.2, "lowest_plasma_frequency_eV": 2.83, "highest_plasma_frequency_eV": 3.19, "resistivity_times_mean_free_path_along_best_axis_1e-16_ohm_m2": 11.3, "resistivity_times_mean_free_path_along_worst_axis_1e-16_ohm_m2": 14.1}, "ground_state": {"method": "r²SCAN", "program": "dft", "energy_above_hull_meV_per_atom": 52, "magnetic_order": "antiferromagnetic"}, "notes_on_the_results": {"notes": ["The plasma frequency is 3.19 eV at 19° from [10−1], 3.12 along b and 2.83 at 16° from [101], with a root mean square of 3.05. On their own k-mesh, these sums have 1.07 states per eV and atom at the Fermi level.", "The resistivity times λ is 11.3 × 10⁻¹⁶ Ω m² along b, 11.6 at 23° from [10−1] and 14.1 at 13° from [101], with a harmonic mean of 12.2."]}, "run_times": {"this_property": ["r²SCAN single point with band energies, 84 runs (18 atoms, 480 k-points, spin-polarised): from 72 s (bands at 160 k-points) to 2.4 min (bands at 306 k-points) on 16 vCPUs (AMD EPYC), summing to 2.6 h.", "BoltzTraP2, band interpolation and Boltzmann transport, 4 runs (18 atoms, 32 bands): from 7 s (96 irreducible k-points) to 35 s (1,796 irreducible k-points) on 4 vCPUs (AMD EPYC), summing to 57 s.", "BoltzTraP2, band interpolation and Boltzmann transport, 2 runs (18 atoms, 32 bands): 2.8 min (5,096 irreducible k-points) and 12 min (14,054 irreducible k-points) on 32 vCPUs.", "Together these used 49 vCPU-hours."]}}